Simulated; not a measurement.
{"formula": "Yb2Te4O11", "space_group": "C2/c", "property": "effective masses", "method": {"name": "r²SCAN without spin–orbit coupling or phonons, as the bare bands' conductivity masses, averaged over each edge's carriers at 300 K", "program": "The DFT code and BoltzTraP2 26.3.1"}, "notes": ["A carrier's mass is the harmonic mean over directions.", "The distance to the next band is the least at one k-point, among the states within 0.1 eV of the edge.", "A density-of-states mass is that of one band with both spins which would hold as many carriers.", "Spin–orbit coupling on its heavy atoms can change the masses markedly.", "The moments are held in their order, which a real crystal may have lost at 300 K. Another order, even of nearly the same energy, can halve or double a heavy mass.", "Values are capped at 50 mₑ. A heavier mass is only rough, and the interpolation's noise can make it far too light.", "Coordinates of k are in the reciprocal axes of the conventional cell.", "The remaining notes are on the crystal's structure and ground state.", "r²SCAN binds trivalent Yb too weakly, by about 0.6 eV for each Yb atom beyond its usual error, and divalent YbCl₂ by 0.4, in our tests against measurement. It also puts Yb's filled 4f levels too high, which narrows the gap of a compound of divalent Yb or closes it.", "Beside the open 4f shell of trivalent Ce, Eu or Yb, the gap in r²SCAN usually opens at the 4f levels, and was 4 to 8 times too narrow in our tests on five oxides.", "r²SCAN can choose the wrong magnetic order, or give one to a crystal that really has none."], "caution": "Some of these results are doubtful; see the notes after them.", "values": {"electron_mass_mₑ": "over 50", "electron_masses_by_direction_mₑ": {"along b": "over 50", "at 4° from a": "over 50", "at 4° from the normal to the ab plane": "over 50"}, "electron_density_of_states_mass_mₑ": 26, "effective_density_of_conduction_states_at_300_K_per_cm3": 3.3e+21, "conduction_bottom_at": "zone-boundary point k = (0.5, 0.5, 0)", "distance_to_the_next_conduction_band_of_its_spin_eV": 0.0, "distance_to_the_conduction_bottom_of_the_other_spin_eV": 3.18, "hole_mass_mₑ": 3.1, "hole_masses_by_direction_mₑ": {"along c": 1.4, "normal to the bc plane": 6.2, "along b": 8.6}, "hole_density_of_states_mass_mₑ": 2.3, "effective_density_of_valence_states_at_300_K_per_cm3": 9e+19, "valence_top_at": "Γ", "distance_to_the_next_valence_band_of_its_spin_eV": 0.06, "distance_to_the_valence_top_of_the_other_spin_eV": 0.04}, "structure": {"cell": {"a": 12.311, "b": 5.088, "c": 16.045, "beta": 105.78}, "sites": [["Yb", "8f", 0.1193, 0.2483, 0.0364], ["Te", "8f", 0.1213, 0.2191, 0.6977], ["Te", "8f", 0.1285, 0.2202, 0.3753], ["O", "4e", 0, 0.6491, 0.25], ["O", "8f", 0.0226, 0.0781, 0.5944], ["O", "8f", 0.0695, 0.3958, 0.4556], ["O", "8f", 0.1478, 0.4434, 0.1661], ["O", "8f", 0.2086, 0.0447, 0.9485], ["O", "8f", 0.2455, 0.0614, 0.6255]], "relaxed_in": "r²SCAN", "starting_structure": "a measured one from the Crystallography Open Database"}, "ground_state": {"method": "r²SCAN", "program": "dft", "energy_above_hull_meV_per_atom": 0, "magnetic_order": "ferromagnetic", "kind_of_order_is_decided_in_this_method": false}, "notes_on_the_results": {"notes": ["Electrons, whose edge lies at the zone-boundary point k = (0.5, 0.5, 0): 81 mₑ along b, 98 at 4° from a and 240 at 4° from the normal to the ab plane, with a harmonic mean of 110. Their density-of-states mass, that of one band with both spins which would hold as many carriers as all their valleys do, is 26.1 mₑ. At the edge's own wavevector, the next band of its spin lies 0.01 eV higher. Among the states within 0.1 eV of the edge, that vertical distance falls to zero. The other spin's edge lies about 3.18 eV higher.", "HSE06 puts the conduction bottom at zone-boundary point k = (0.5, 0.5, −0.5), so the electrons' masses may differ from these.", "The gap of these bands, 0.59 eV, is well under HSE06's, 3.87, so their edges may be other states than the real ones, or have other shapes.", "The remaining notes are on the crystal's structure and ground state.", "The magnetic order is undecided, since the lowest states are too close to rank with confidence.", "The ground state's band edges weren't searched for again with spin–orbit coupling, so its gap with that may be too wide."], "on_the_method": {"known_error": "We have no test on magnets or on bands as narrow as its electrons' and holes', whose masses depend strongly on the functional, and whose real carriers often hop as small polarons."}}, "run_times": {"this_property": ["r²SCAN single point with band energies, 10 runs (34 atoms, 108 k-points, spin-polarised): from 63 s (bands at 1 k-point) to 3.0 min (bands at 160 k-points) on 16 vCPUs (AMD EPYC), summing to 23 min.", "BoltzTraP2, band interpolation and Boltzmann transport (34 atoms, 16 bands, 519 irreducible k-points): 29 s on 4 vCPUs (AMD EPYC).", "Together these used 6.1 vCPU-hours."]}}